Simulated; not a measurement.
{"material": "amorphous Sb₁₅Se₅₁S₃₄", "family": "infrared chalcogenide glasses", "design": {"base": "Se", "second": "Sb", "second_percent": 15, "third": "S", "third_percent": 34, "fourth": null, "fourth_percent": 0}, "nominal_atomic_percent": {"S": 34.0, "Sb": 15.0, "Se": 51.0}, "method": "One cell of this glass. A learned potential (a NEP) made a melt of about 100 atoms at 1400 K. The DFT code then cooled it on r²SCAN+rVV10's own forces, from 1200 to 300 K at 14 K/ps under 0.3 GPa, at Γ, with large-core PAW datasets, a cutoff of 300 eV, a smearing of 0.15 eV, steps of 7 fs and a loose convergence of the electrons. It then relaxed the atoms and the volume at 0 K, with its usual datasets. One cell's values scatter about the glass's. The load was chosen to bring six trial glasses near their measured densities when a learned potential cooled them. So fast a quench leaves more disorder than a real glass has, and the composition may really crystallise or unmix. The DFT code calculated the cells in r²SCAN+rVV10 at Γ, without spin. A cell counts as relaxed if no force is over 0.15 eV/Å. A learned potential proposes how the ions follow a strain or a field, and directions in which it slides are pinned. That can leave one cell's modulus a fifth too high. The moduli are Voigt's averages, an upper bound. Neighbours are counted within 0.4 Å of the sum of their covalent radii but not across four-membered rings, and their means are over the atoms. The mean bond length averages each kind of bond's median. The formation energy is from the elements' crystals, in the same build and at the same cutoff but on their own k-meshes, with no correction. The electrons' responses are plain r²SCAN's. ε∞ and the Born charges are by perturbation theory, on a shifted 2×2×2 mesh. The spectrum is the DFT code's, of independent electrons on a 2×2×2 mesh, with the empty bands raised by HSE06's shift. Tauc's line is fitted where α is 100,000 to 400,000 per cm. The index is at 1550 nm, from that spectrum alone. The index leaves out the defects' absorption, below the Tauc gap or under 0.25 eV in r²SCAN. From that cut up to the foot of the range of Tauc's fit, or to 0.2 eV above the cut if that is higher, ε₂ is capped by a curve of Tauc's form, (1 − cut/E)², which is scaled to meet the spectrum there, so that ε₂ falls to zero with no step. That shape is a choice. The cut, and the share of ε₂ that the cap keeps, are the whole glass's. A nearly gapless cell's index can be a fifth from the others'. In plain r²SCAN this cell's gap is 1.66 eV at Γ, but 1.46 eV on the spectrum's mesh, so a gap at Γ overstates its band gap.", "check_against_measurements": "None of these values has been checked against measurements.", "atoms_in_the_cell": {"S": 33, "Sb": 14, "Se": 49}, "density_g_per_cm3": 3.722, "youngs_modulus_gpa": null, "mean_coordination": 2.167, "mean_bond_length_angstrom": 2.373, "formation_energy_ev_per_atom": -0.01, "static_dielectric_constant": 9.982, "refractive_index": 2.493, "tauc_gap_ev": null, "bulk_modulus_gpa": null, "shear_modulus_gpa": null, "electronic_dielectric_constant": 6.403, "hse06_gap_between_levels_at_gamma_ev": 2.22, "failures": [], "structure_relaxed_by_dft": {"cubic_cell_side_angstrom": 14.357, "positions_angstrom": {"S": [[14.083, 11.587, 10.558], [11.36, 1.582, 5.077], [1.528, 5.002, 12.833], [5.662, 6.994, 8.13], [9.134, 6.743, 4.611], [4.562, 6.983, 3.979], [8.092, 8.499, 4.771], [5.589, 10.596, 0.173], [12.364, 5.666, 8.043], [2.239, 8.932, 10.375], [12.896, 8.107, 1.386], [3.455, 2.094, 5.223], [5.133, 0.969, 8.858], [6.244, 3.7, 13.824], [14.328, 6.252, 8.029], [5.09, 2.969, 4.35], [6.475, 12.224, 10.299], [3.12, 7.882, 2.838], [11.431, 11.309, 4.533], [10.039, 5.473, 12.543], [10.358, 9.037, 11.425], [3.039, 12.029, 12.017], [3.296, 11.991, 8.598], [6.203, 5.257, 0.831], [4.893, 14.355, 13.996], [7.913, 7.978, 13.628], [7.584, 4.497, 6.7], [11.497, 8.768, 13.121], [9.4, 9.882, 1.84], [3.565, 5.856, 5.4], [12.192, 12.378, 6.097], [9.678, 0.213, 11.571], [0.948, 5.809, 11.002]], "Sb": [[5.948, 12.839, 1.233], [1.484, 3.085, 4.007], [8.689, 7.203, 11.404], [6.309, 10.661, 8.439], [1.516, 4.354, 7.453], [0.148, 2.905, 12.722], [7.345, 10.341, 12.843], [10.279, 7.802, 0.748], [3.426, 9.622, 12.436], [3.355, 7.401, 7.371], [4.322, 13.775, 7.133], [2.608, 0.378, 0.511], [7.327, 14.273, 9.252], [13.726, 8.466, 3.646]], "Se": [[13.585, 5.355, 1.062], [12.724, 0.486, 0.276], [12.064, 5.62, 11.684], [10.171, 11.643, 9.072], [9.139, 13.006, 2.517], [12.072, 12.833, 13.609], [1.357, 13.702, 4.82], [5.104, 4.951, 8.863], [7.519, 0.721, 11.757], [10.876, 1.938, 0.017], [8.469, 2.491, 6.957], [1.71, 3.011, 9.714], [12.102, 5.066, 2.85], [3.767, 9.52, 5.93], [14.338, 2.808, 6.217], [5.389, 1.941, 2.408], [13.891, 0.19, 8.43], [0.067, 3.043, 0.965], [10.783, 2.921, 6.763], [12.429, 11.036, 0.825], [7.524, 9.081, 2.71], [4.79, 6.747, 0.03], [11.632, 9.139, 5.005], [2.21, 10.953, 6.985], [2.732, 6.496, 1.142], [4.618, 5.211, 11.108], [3.323, 2.737, 1.486], [10.448, 13.104, 7.264], [8.295, 13.405, 0.329], [3.146, 11.107, 2.997], [3.428, 13.341, 3.703], [7.626, 5.109, 4.58], [14.005, 11.778, 2.317], [2.108, 1.25, 12.492], [0.886, 11.772, 12.442], [0.479, 7.958, 11.273], [0.347, 0.827, 3.316], [12.061, 4.277, 9.718], [10.775, 2.049, 12.023], [8.382, 0.491, 3.734], [8.836, 9.861, 8.318], [6.607, 12.589, 6.637], [10.076, 2.112, 3.404], [1.711, 11.16, 1.164], [5.686, 9.097, 11.211], [6.808, 4.586, 11.903], [1.734, 0.797, 8.94], [13.094, 13.562, 10.419], [13.306, 6.029, 4.611]]}}, "notes_on_the_results": {"why_null": "Values of tauc_gap_ev that aren't known to be sound are left out. Values of youngs_modulus_gpa, bulk_modulus_gpa and shear_modulus_gpa that aren't known to be sound are left out."}, "run_times": ["melt and quench on a learned NEP in LAMMPS, and an anneal on PET-MAD-S 1.6, of which only 4 hot melts are used here, 6 runs (96 to 104 atoms): 1,198 to 1,340 s each on 4 vCPUs (AMD EPYC).", "r²SCAN+rVV10 dynamics in the DFT code, for one of a quench's four stages, 16 runs (96 to 104 atoms): 258 to 519 s each on one H100.", "r²SCAN+rVV10 relaxation, 4 runs (96 to 104 atoms): 133 to 472 s each on 8 vCPUs (AMD EPYC).", "r²SCAN optical spectrum and HSE06 levels in the DFT code, 4 runs (96 to 104 atoms): 104 to 291 s each on 16 vCPUs (AMD EPYC, Intel Xeon).", "r²SCAN+rVV10 elastic constants in the DFT code, with the ions' moves proposed by the learned potential PET-MAD-S 1.6, 4 runs (96 to 104 atoms): 197 to 325 s each on 16 vCPUs (AMD EPYC).", "r²SCAN response to a field in the DFT code, 4 runs (96 to 104 atoms): 18 to 20 s each on one H100.", "r²SCAN+rVV10 force constants in the DFT code, along moves proposed by the learned potential PET-MAD-S 1.6, 4 runs (96 to 104 atoms): 125 to 213 s each on 16 vCPUs (AMD EPYC, Intel Xeon)."]}